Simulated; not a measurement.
{"formula": "PtSn2", "space_group": "Fm-3m", "property": "dilute substitutional solute", "of": {"solute": "W"}, "method": {"name": "r²SCAN supercell, relaxed in a fixed cell and corrected for its strain", "program": "dft", "known_error": "In pure non-magnetic metals, plain r²SCAN missed 22 measured heats of solution by 0.13 eV on average and up to 0.5, 32 changes of volume by 0.6 Å³ and up to 3.8, with transition metals' the worst, and 18 bindings with a vacancy by 0.07 eV and up to 0.2, and all three heats at saturation were 0.3 to 0.7 eV too high; no compound was checked."}, "notes": ["One atom of W took the place of one of Pt or Sn in a supercell of 48 atoms that repeats every 11.2 Å, and the atoms were relaxed in the fixed cell. Each of two unlike sites was calculated.", "Only the kinds of vacancy beside the solute were calculated, and the host's commonest may be another.", "The values leave out spin–orbit coupling."], "values": {"replaces": "Pt", "heat_of_solution_from_its_element_eV": 1.62, "chemical_potential_of_the_replaced_atom_for_that_heat_from_its_element_eV": -1.31, "heat_of_solution_at_saturation_eV": 1.62, "change_of_volume_Å3_per_solute_atom": -4.8, "strongest_binding_with_a_neighbouring_vacancy_eV": -0.64, "that_vacancy_is_of": "Sn"}, "structure": {"cell": {"a": 6.48}, "sites": [["Pt", "4a", 0, 0, 0], ["Sn", "8c", 0.25, 0.25, 0.25]], "relaxed_in": "r²SCAN", "starting_structure": "a measured one from the Crystallography Open Database"}, "ground_state": {"method": "r²SCAN", "program": "dft", "energy_above_hull_meV_per_atom": 0, "magnetic_order": "none"}, "notes_on_the_results": {"notes": ["Its heat of solution on Pt is 1.62 eV, counted from bcc W (space group Im-3m). That is for the growth of the host that favours the solute most, with a chemical potential, counted from the element at 0 K, of −1.31 eV for Pt, in equilibrium with elemental Sn. The heat would be 2.20 eV on Sn, in the growth that favours each. So those differences needn't be site preferences. The W prefers the site of Pt to that of Sn by 0.66 eV where the host is grown poorest in Pt, and the site of Pt to that of Sn by 0.44 eV where it is poorest in Sn. None of the compounds of W that were calculated would form first in that growth, so the heat at saturation is the same. The higher the heat at saturation, the less dissolves.", "With the W on Pt, relaxing moves the nearest atoms: 8 Sn by 0.01 Å inwards. The W stays on the site, and as nearest neighbours has 8 Sn at 2.80 Å. By the cell's stress and the host's bulk modulus, each atom of W would shrink the crystal by 4.8 Å³, or 21% of a mean atom's volume. The W has next to no moment.", "On Sn the W would change the volume by −8.3 Å³, and has 4 Pt at 2.63 Å and 6 Sn at 3.19 Å.", "Its binding energy with a vacancy of Sn at 2.81 Å is −0.64 eV, so they repel. There the W, which is on Pt, moves 0.23 Å away from the empty site. That is counted from the solute and the vacancy in cells of their own, with every cell corrected for its strain. The binding of −0.64 eV is counted from cells with net moments of 1.4 μB for the pair, 0.0 for the lone vacancy and 0.0 for the lone W, which the real crystal may lack.", "No site between the atoms was calculated. Each cell was relaxed again after the W, or a lone vacancy's neighbour, had been pushed 0.3 Å off its place, so that no symmetry could hold it. That gained no more than 0.02 eV. A lower form may still have been missed. Zero-point motion and the entropy of vibrations are left out."]}, "run_times": {"this_property": ["Choice of a supercell: 2 s on 16 vCPUs (Intel Xeon).", "r²SCAN single point, 3 runs (3 atoms, 2,000 k-points): 8 to 9 s each on 4 vCPUs (Intel Xeon), summing to 25 s.", "r²SCAN single point, 9 runs: from 18 s (48 atoms, 3×3×3 k-mesh, spin-polarised) to 87 s (47 atoms, 5×5×5 k-mesh, spin-polarised) on 16 vCPUs, summing to 5.4 min.", "r²SCAN relaxation in a fixed cell, 13 runs (3×3×3 k-mesh): from 12 s (48 atoms, 5 steps) to 6.7 min (47 atoms, spin-polarised, 6 steps) on 16 vCPUs, summing to 18 min.", "Together these used 6.2 vCPU-hours.", "Its runs, timed or not, include those on the perfect crystal, but not any shared ones behind its elements' energies and its competing phases."]}}